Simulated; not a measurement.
{"formula": "CsTlBeBr4", "space_group": "P2_1/m", "property": "refractive index and optical absorption", "method": {"name": "r²SCAN with spin–orbit coupling, by independent particles, with the shift that would give HSE06's gap without the coupling, and without excitons, local fields or phonons", "program": "dft", "known_error": "In our tests it missed 15 measured gaps of compounds of Tl, Pb or Bi by 0.4 eV on average, mostly too low, and eight refractive indices were 4% too high."}, "notes": ["Each transition is smeared by 0.1 eV, which limits how well an onset is placed.", "In our tests on five halides of Tl or Pb, HSE06's gap with the coupling was 0.4 to 1.0 eV narrower than the measured one.", "The remaining notes are on the crystal's structure and ground state.", "Without spin–orbit coupling, the gap in r²SCAN+rVV10 of a halide of Tl or Pb is typically about 10% too narrow.", "With spin–orbit coupling a gap in r²SCAN+rVV10 is usually too narrow, so it needn't be nearer the real one than the gap without."], "structure": {"cell": {"a": 6.611, "b": 7.237, "c": 9.776, "beta": 107.06}, "sites": [["Cs", "2e", 0.2505, 0.25, 0.3932], ["Tl", "2e", 0.6704, 0.25, 0.9728], ["Be", "2e", 0.1241, 0.25, 0.7803], ["Br", "2e", 0.1802, 0.25, 0.0159], ["Br", "2e", 0.7864, 0.25, 0.6674], ["Br", "4f", 0.2726, 0.0028, 0.7249]], "relaxed_in": "r²SCAN+rVV10", "starting_structure": "a calculated one from the Alexandria database"}, "values": {"refractive_index_at_long_wavelengths": 1.91, "electronic_permittivity": 3.64, "refractive_index_at_589_nm": 1.96, "refractive_index_at_589_nm_by_polarisation": {"along b": 1.93, "nearly perpendicular to the ab plane": 1.97, "at 6° from a": 1.99}, "birefringence_at_long_wavelengths": 0.052, "birefringence_at_589_nm": 0.064, "abbe_number": 23, "onset_of_direct_absorption_at_1_per_μm_eV": 4.14, "onset_above_band_gap_eV": 0.08, "onset_of_direct_absorption_at_10_per_μm_eV": 4.52, "direct_absorption_at_589_nm_per_μm": 0, "efficiency_of_an_ideal_solar_cell_0.5_μm_thick_by_direct_absorption_percent": 0.0}, "ground_state": {"method": "r²SCAN+rVV10", "program": "dft", "energy_above_hull_meV_per_atom": 0, "magnetic_order": "none"}, "notes_on_the_results": {"notes": ["Every transition is moved up by 0.43 eV, which without the coupling would make the least direct gap 4.50 eV, as in HSE06. The coupling narrows r²SCAN's least direct gap by 0.41 eV, to 3.67 eV, which the shift makes 4.10 eV. It narrows r²SCAN's band gap by 0.40 eV, and the same change turns the 4.46 eV in HSE06 into 4.07 eV.", "Some polarisation reaches 1 per μm at 4.10 eV, and at 4.30 eV all of them do, a spread of 0.20 eV. The first polarisation lies along a and the last perpendicular to the ab plane, 90° apart.", "Up to 11 eV, the mean ε₂, smoothed by 0.1 eV, has peaks of 3.3 at 5.7 eV and 4.3 at 8.9 eV.", "Without the coupling, by the same functional and shift, absorption would reach 1 per μm at 4.52 eV, which is 0.06 eV above its band gap of 4.46 eV; the spread between polarisations would be 0.70 eV; the index at 589 nm would be 1.94; the Abbe number would be 26.2; a film's efficiency would be 0.0%."]}, "run_times": {"this_property": ["r²SCAN single point (14 atoms, 24 k-points): 13 s on 4 vCPUs (Intel Xeon).", "r²SCAN single point (14 atoms, 90 k-points): 6 s on 16 vCPUs (AMD EPYC).", "r²SCAN single point with band energies, 3 runs (14 atoms, 24 k-points): from 9 s (bands at 44 k-points) to 30 s (bands at 80 k-points) on 16 vCPUs (Intel Xeon), summing to 52 s.", "HSE06 single point with band energies (14 atoms, 12 k-points, bands at 8 k-points): 28 s on 16 vCPUs (Intel Xeon).", "r²SCAN+SOC single point with band energies (14 atoms, 24 k-points, with a search for the band edges over many further k-points): 19 s on 16 vCPUs (Intel Xeon).", "r²SCAN+SOC single point with independent-particle optics (14 atoms, 80 k-points, 640-point k-mesh for the optics, 260 bands): 5.7 min on 16 vCPUs (AMD EPYC).", "r²SCAN single point with independent-particle optics (14 atoms, 80 k-points, 640-point k-mesh for the optics, 130 bands): 46 s on 16 vCPUs (Intel Xeon).", "r²SCAN single point with independent-particle optics (14 atoms, 40 k-points, 130 bands, k·p interpolation between the k-points): 65 s on 4 vCPUs (Intel Xeon).", "Together these used 2.3 vCPU-hours."]}}